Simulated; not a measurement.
{"formula": "BaTiO3", "space_group": "P4mm", "property": "the gap and the moments in a hybrid functional", "method": {"name": "a hybrid functional, starting from the crystal as relaxed in r²SCAN", "program": "dft", "settings": {"hybrid": "r2SCAN0"}, "run_in": "r²SCAN0", "as_run": ["The DFT code calculated the crystal as relaxed in r²SCAN, with no atom moved, in r²SCAN0, which has 25% exact exchange at every range, with the rest of exchange and correlation from r²SCAN."], "in_general": "Bands and any moments are made self-consistent in the hybrid from the ground state's magnetic order, with atoms held and without spin–orbit coupling. The less a crystal screens, the more exact exchange it needs. In our tests against 125 nonmagnetic solids' measured gaps, HSE06 was mostly nearer where PBE0 gave under 5 eV, which averaged 0.5 too wide. PBE0 was nearer above. Beyond 6.5 eV both fell short. The DFT code gives the levels and the moments, and our own scripts find the band edges among them."}, "notes": ["The DFT code calculated the crystal as relaxed in r²SCAN, with no atom moved, in r²SCAN0, which has 25% exact exchange at every range, with the rest of exchange and correlation from r²SCAN."], "structure": {"cell": {"a": 3.972, "c": 4.113}, "sites": [["Ba", "1a", 0, 0, 0], ["Ti", "1b", 0.5, 0.5, 0.4819], ["O", "1b", 0.5, 0.5, 0.0391], ["O", "2c", 0.5, 0, 0.5221]], "relaxed_in": "r²SCAN", "starting_structure": "a measured one from the Crystallography Open Database"}, "values": {"band_gap_by_r²SCAN0_in_eV": 4.36}, "notes_on_the_results": {"notes": ["Band gap (r²SCAN0): 4.36 eV, indirect, from A to Γ. The least direct gap is 4.80 eV, at Γ. r²SCAN's own gap is 2.23 eV, and its least direct gap is 2.70 eV."]}, "run_times": {"this_calculation": ["r²SCAN0 single point (5 atoms, 128 k-points): 5 s on 16 vCPUs (AMD EPYC)."]}}